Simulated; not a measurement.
{"formula": "Li2Nb4O11", "space_group": "C2/m", "property": "spin–orbit splittings at the band edges", "method": {"name": "r²SCAN with spin–orbit coupling", "program": "dft", "known_error": "In our tests on 11 semiconductors with no atom heavier than tellurium, r²SCAN's split-off energies were typically 5% under the measured ones (in Carrier and Wei, arXiv:cond-mat/0403409), while its gaps are usually too narrow, and its spin splittings have had only one test against measurement (Sakano et al., arXiv:1205.3005)."}, "notes": ["The bands, and so the gap, were made self-consistent with spin–orbit coupling, with no atom moved.", "The crystal has an inversion, which with time reversal keeps every level twofold, so no band's spins are split.", "Coordinates of k are in the reciprocal axes of the conventional cell.", "The remaining notes are on the crystal's structure and ground state.", "In a wide-gap oxide of Ti, V, Nb, Ta, Mo or W, the gap in r²SCAN+rVV10 is typically 0 to 15% below the measured edge of absorption, by our tests."], "values": {"r²SCAN_gap_without_the_coupling_eV": 3.15, "r²SCAN_gap_with_the_coupling_eV": 3.15, "valence_top_at": "zone-boundary point k = (0, 0, 0.5)", "conduction_bottom_at": "zone-boundary point k = (0, 0, 0.5)", "valence_spin_splitting_meV": 0, "valence_spin_splitting_coefficient_α_eV_Å": 0, "conduction_spin_splitting_meV": 0, "conduction_spin_splitting_coefficient_α_eV_Å": 0}, "structure": {"cell": {"a": 15.499, "b": 3.735, "c": 9.365, "beta": 124.78}, "sites": [["Li", "4i", 0.0991, 0, 0.7317], ["Nb", "4i", 0.1509, 0, 0.1342], ["Nb", "4i", 0.3667, 0, 0.57], ["O", "2a", 0, 0, 0], ["O", "4i", 0.1688, 0, 0.4166], ["O", "4i", 0.1685, 0, 0.9676], ["O", "4i", 0.3127, 0, 0.3338], ["O", "4i", 0.348, 0, 0.788], ["O", "4i", 0.4966, 0, 0.3301]], "relaxed_in": "r²SCAN+rVV10", "starting_structure": "a calculated one from the Materials Project"}, "ground_state": {"method": "r²SCAN+rVV10", "program": "dft", "energy_above_hull_meV_per_atom": 111, "magnetic_order": "none"}, "notes_on_the_results": {"notes": ["Without the coupling, neither edge is a threefold level that lies clear of the other bands, so no split-off energy is given.", "The remaining notes are on the crystal's structure and ground state.", "Another structure of this formula, one from the Materials Project in space group C2/c, lies 56 meV per atom below the crystal."]}, "run_times": {"this_property": ["r²SCAN single point (17 atoms, 40 k-points): 8 s on 4 vCPUs (AMD EPYC).", "r²SCAN single point (17 atoms, 160 k-points): 11 s on 16 vCPUs (AMD EPYC).", "r²SCAN single point with band energies (17 atoms, 40 k-points, bands at 105 k-points): 10 s on 16 vCPUs (AMD EPYC).", "r²SCAN single point with band energies (17 atoms, 40 k-points, bands at 31 k-points): 13 s on 4 vCPUs (AMD EPYC).", "r²SCAN+SOC single point with band energies (17 atoms, 40 k-points, with a search for the band edges over many further k-points): 19 s on 16 vCPUs (AMD EPYC).", "Together these used 12 vCPU-minutes."]}}